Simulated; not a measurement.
{"formula": "CaIn15Sn4", "space_group": "P4/mmm", "property": "plasma frequency and Fermi velocity", "method": {"name": "r²SCAN", "program": "The DFT code and BoltzTraP2 26.3.1", "known_error": "In our tests on 28 metals, its plasma frequencies missed the measured ones by 13% in the median and were mostly too high, most of all in the magnets Fe and FeSn, at 1.7 and 2.6 times the measured."}, "notes": ["BoltzTraP2 interpolated the bands from 13580 irreducible k-points. The sums over the Fermi surface are at 300 K, without spin–orbit coupling. The plasma frequency is Drude's, unscreened. All electrons are taken to have one mean free path λ, which isn't calculated. Correlations that make electrons heavier are left out.", "The remaining notes are on the crystal's structure and ground state.", "r²SCAN puts grey tin, the reference for Sn, about 0.1 eV per atom too far below white tin, the metal (against the real difference in Mehl et al., arXiv:2010.07168). So a metal's formation energy can be about 0.1 eV too high for each Sn atom, as our fit to measured intermetallics also finds, with a wide scatter. That changes its energy above the hull only where elemental Sn is a competing phase."], "values": {"plasma_frequency_eV": 5.82, "rms_fermi_velocity_1e5_m_per_s": 8.36, "resistivity_times_mean_free_path_1e-16_ohm_m2": 13.2, "lowest_plasma_frequency_eV": 5.33, "highest_plasma_frequency_eV": 6.05, "resistivity_times_mean_free_path_along_best_axis_1e-16_ohm_m2": 12.1, "resistivity_times_mean_free_path_along_worst_axis_1e-16_ohm_m2": 15.9}, "structure": {"cell": {"a": 4.834, "c": 22.795}, "sites": [["Ca", "1a", 0, 0, 0], ["In", "1c", 0.5, 0.5, 0], ["In", "2e", 0, 0.5, 0.5], ["In", "2h", 0.5, 0.5, 0.204], ["In", "2h", 0.5, 0.5, 0.4022], ["In", "4i", 0, 0.5, 0.1002], ["In", "4i", 0, 0.5, 0.3001], ["Sn", "2g", 0, 0, 0.1894], ["Sn", "2g", 0, 0, 0.3971]], "relaxed_in": "r²SCAN", "starting_structure": "a calculated one from the Alexandria database"}, "ground_state": {"method": "r²SCAN", "program": "dft", "energy_above_hull_meV_per_atom": 74, "magnetic_order": "none"}, "notes_on_the_results": {"notes": ["The plasma frequency is 6.05 eV in the ab plane and 5.33 along c, with a root mean square of 5.82. On their own k-mesh, these sums have 0.49 states per eV and atom at the Fermi level.", "The resistivity times λ is 12.1 × 10⁻¹⁶ Ω m² in the ab plane and 15.9 along c, with a harmonic mean of 13.2."]}, "run_times": {"this_property": ["r²SCAN single point with band energies, 29 runs (20 atoms, 98 k-points): from 17 s (bands at 56 k-points) to 6.4 min (bands at 1,235 k-points) on 16 vCPUs, summing to 99 min.", "BoltzTraP2, band interpolation and Boltzmann transport, 6 runs (20 atoms, 10 bands): from 4 s (28 irreducible k-points) to 44 s (1,810 irreducible k-points) on 4 vCPUs (AMD EPYC), summing to 89 s.", "BoltzTraP2, band interpolation and Boltzmann transport, 2 runs (20 atoms, 10 bands): 3.0 min (5,046 irreducible k-points) and 19 min (13,580 irreducible k-points) on 32 vCPUs.", "Together these used 38 vCPU-hours."]}}